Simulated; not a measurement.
{"material": "amorphous In₅₄Al₂₅W₁₂Zn₉ oxide", "family": "amorphous oxide semiconductors", "design": {"base": "In", "second": "W", "second_percent": 12, "third": "Zn", "third_percent": 9, "fourth": "Al", "fourth_percent": 25}, "nominal_atomic_percent": {"Al": 9.49, "In": 20.49, "O": 62.05, "W": 4.55, "Zn": 3.42}, "method": "One cell of this glass, which learned potentials quenched from the melt and DFT then relaxed. One cell's values scatter about the glass's. Springs kept the hot anions from pairing. So fast a quench leaves more disorder than a real glass has, and the composition may really crystallise or unmix. VASP then calculated the cells in r²SCAN+rVV10 at one k-point, without spin. A learned potential proposes how the ions follow a strain or a field, and directions in which it slides are pinned. That can leave one cell's modulus a fifth too high. The moduli are Voigt's averages, an upper bound. Neighbours are counted within 1.32 times the cation's usual distance to its three nearest anions, and their means are over the cations. The mean bond length averages each kind of bond's median. The formation energy is from the elements' crystals and molecules, with no correction. The electrons' responses are plain r²SCAN's. The spectrum is of independent electrons on a finer mesh, with the empty bands raised by HSE06's shift. Tauc's line is fitted where α is 30,000 to 200,000 per cm, and no gap is given where it ends well below the cells' lowest transitions. The index is at 633 nm, from ε∞ in a finite field, with that spectrum's dispersion.", "check_against_measurements": {"summary": "Against measurements on dense films and bulk glasses of oxides and oxynitrides, this method's mean error, and its root-mean-square error in a change, were: density 1% low and 5% (45 cases); Young's modulus 18% low and 21% (29 cases); index 1% high and 3% (34 cases); dielectric constant κ 3% low and 37% (76 cases); Tauc gap 13% low and 23% (31 cases, and 1 with no value). Over amorphous materials of all sorts, they were 1% high and 2% for 50 bond lengths, and 1% high and 13% for 53 coordination numbers. No formation energy or thermal conductivity was compared.", "properties": {"density": {"bar": "met", "least_change_taken_as_resolved": "12%"}, "Young's modulus": {"bar": "missed, with an error in a change of 21% (23% among films), against a bar of 11% and 64% for predicting no change", "least_change_taken_as_resolved": "26%"}, "refractive index": {"bar": "missed, with an error in a change of 4.1% among films, against a bar of 3.5% and 19% for predicting no change", "least_change_taken_as_resolved": "7%"}, "dielectric constant κ": {"bar": "missed, with an error in a change of 37% (45% among films), against a bar of 15% and 90% for predicting no change", "least_change_taken_as_resolved": "57%"}, "mean bond length": {"bar": "missed, with an error in a change of 2.7% among films, against a bar of 2% and 22% for predicting no change", "least_change_taken_as_resolved": "4%"}, "mean coordination number": {"bar": "missed, with an error in a change of 13% (15% among films), against a bar of 10% and 69% for predicting no change", "least_change_taken_as_resolved": "17%"}}}, "atoms_in_the_cell": {"Al": 10, "In": 20, "O": 61, "W": 4, "Zn": 4}, "density_g_per_cm3": 6.172, "youngs_modulus_gpa": 119.088, "mean_coordination": 5.342, "mean_bond_length_angstrom": 2.036, "formation_energy_ev_per_atom": -2.209, "static_dielectric_constant": 15.901, "refractive_index": 2.011, "tauc_gap_ev": 3.368, "bulk_modulus_gpa": 108.397, "shear_modulus_gpa": 45.215, "electronic_dielectric_constant": 3.871, "hse06_gap_between_levels_at_gamma_ev": 3.216, "failures": [], "structure_from_the_learned_potential": {"cubic_cell_side_angstrom": 10.706, "positions_angstrom": {"Al": [[9.629, 5.689, 8.164], [9.706, 1.327, 6.88], [3.997, 9.524, 8.487], [4.926, 2.808, 9.987], [4.023, 1.312, 7.678], [2.885, 4.882, 0.409], [1.619, 4.013, 2.917], [9.801, 2.824, 1.87], [3.757, 0.58, 0.156], [8.169, 5.533, 2.199]], "In": [[4.573, 7.181, 5.974], [0.754, 6.568, 5.821], [7.128, 7.515, 8.143], [6.326, 10.585, 6.087], [6.381, 5.391, 10.385], [7.707, 8.713, 0.786], [2.482, 6.496, 8.499], [10.463, 8.691, 8.721], [10.671, 5.762, 0.586], [8.621, 3.199, 9.506], [7.332, 0.104, 9.106], [10.274, 8.174, 2.873], [6.653, 1.744, 1.495], [4.228, 1.902, 4.006], [2.29, 8.537, 0.69], [2.715, 6.712, 3.326], [9.108, 0.397, 3.768], [1.625, 9.748, 6.044], [10.25, 0.121, 0.388], [7.591, 3.219, 4.451]], "O": [[4.374, 5.393, 7.287], [6.636, 8.299, 2.586], [3.678, 1.574, 9.441], [2.323, 2.369, 3.24], [10.653, 6.594, 9.445], [5.009, 1.517, 5.96], [9.165, 9.793, 2.044], [0.389, 0.01, 4.459], [5.35, 10.69, 8.13], [5.39, 0.049, 3.004], [8.917, 9.561, 9.903], [6.517, 5.475, 1.708], [3.771, 9.623, 10.23], [0.13, 1.274, 2.201], [4.141, 7.881, 7.923], [1.086, 7.023, 1.927], [9.692, 5.258, 6.322], [4.514, 4.481, 10.418], [10.589, 3.523, 3.328], [1.483, 5.246, 4.253], [6.539, 4.042, 6.084], [2.739, 6.627, 10.547], [3.311, 4.924, 2.23], [8.692, 1.728, 5.436], [5.299, 2.814, 8.157], [9.155, 7.414, 7.578], [6.654, 6.956, 6.257], [2.626, 0.391, 1.458], [2.962, 2.763, 7.187], [6.729, 3.018, 10.405], [2.982, 10.527, 7.407], [1.218, 9.442, 2.447], [8.518, 1.559, 8.195], [5.857, 2.982, 3.23], [0.253, 2.587, 6.632], [5.05, 9.131, 5.131], [1.281, 8.046, 7.442], [7.509, 9.511, 7.454], [1.268, 4.224, 1.134], [0.963, 1.831, 9.054], [3.774, 8.507, 2.297], [0.892, 9.542, 10.263], [7.78, 9.885, 4.774], [9.113, 4.399, 1.184], [9.403, 1.974, 0.294], [2.905, 0.141, 4.343], [6.601, 7.501, 10.111], [8.316, 2.078, 2.722], [2.243, 4.253, 9.463], [9.884, 7.706, 4.842], [7.964, 5.253, 8.93], [10.321, 10.319, 6.994], [1.537, 5.198, 7.203], [6.748, 10.64, 0.381], [4.061, 3.857, 4.991], [8.162, 5.133, 3.886], [8.986, 7.009, 1.597], [4.752, 6.71, 3.957], [4.709, 1.883, 0.88], [2.382, 7.854, 5.109], [10.328, 4.105, 8.737]], "W": [[1.656, 0.477, 3.015], [1.363, 3.27, 8.185], [5.194, 9.0, 3.295], [4.848, 3.814, 6.613]], "Zn": [[10.575, 3.846, 5.207], [8.986, 9.013, 6.11], [5.141, 4.912, 2.961], [8.247, 6.278, 5.44]]}}, "structure_relaxed_by_dft": {"cubic_cell_side_angstrom": 10.689, "positions_angstrom": {"Al": [[9.602, 5.668, 8.139], [9.701, 1.317, 6.864], [4.004, 9.517, 8.472], [4.914, 2.801, 9.972], [4.011, 1.32, 7.668], [2.878, 4.862, 0.412], [1.611, 4.006, 2.91], [9.776, 2.824, 1.869], [3.735, 0.588, 0.158], [8.145, 5.531, 2.186]], "In": [[4.569, 7.172, 5.961], [0.748, 6.554, 5.822], [7.104, 7.514, 8.125], [6.325, 10.588, 6.076], [6.362, 5.383, 10.362], [7.705, 8.707, 0.781], [2.522, 6.461, 8.475], [10.447, 8.66, 8.705], [10.656, 5.748, 0.575], [8.595, 3.198, 9.505], [7.326, 0.124, 9.092], [10.257, 8.156, 2.864], [6.63, 1.727, 1.509], [4.223, 1.907, 3.992], [2.3, 8.519, 0.691], [2.707, 6.702, 3.318], [9.095, 0.398, 3.752], [1.625, 9.723, 6.04], [10.258, 0.135, 0.368], [7.583, 3.22, 4.452]], "O": [[4.342, 5.389, 7.281], [6.632, 8.287, 2.579], [3.65, 1.582, 9.426], [2.304, 2.368, 3.256], [10.617, 6.571, 9.418], [4.99, 1.537, 5.958], [9.162, 9.783, 2.024], [0.392, 0.035, 4.471], [5.34, 0.007, 8.12], [5.402, 0.072, 3.005], [8.912, 9.552, 9.881], [6.495, 5.468, 1.695], [3.768, 9.617, 10.213], [0.126, 1.276, 2.203], [4.181, 7.874, 7.92], [1.083, 7.002, 1.92], [9.675, 5.236, 6.313], [4.502, 4.476, 10.395], [10.56, 3.526, 3.32], [1.475, 5.235, 4.254], [6.523, 4.031, 6.081], [2.722, 6.606, 10.528], [3.295, 4.904, 2.23], [8.678, 1.722, 5.431], [5.294, 2.816, 8.152], [9.136, 7.4, 7.552], [6.641, 6.936, 6.244], [2.599, 0.405, 1.444], [2.966, 2.771, 7.169], [6.712, 2.993, 10.4], [2.977, 10.512, 7.395], [1.218, 9.424, 2.46], [8.524, 1.564, 8.181], [5.855, 2.979, 3.224], [0.283, 2.557, 6.611], [5.055, 9.12, 5.134], [1.304, 8.017, 7.441], [7.495, 9.504, 7.441], [1.257, 4.2, 1.129], [0.952, 1.808, 9.059], [3.77, 8.498, 2.287], [0.897, 9.508, 10.247], [7.761, 9.872, 4.748], [9.087, 4.391, 1.171], [9.393, 1.975, 0.293], [2.919, 0.128, 4.331], [6.602, 7.488, 10.099], [8.302, 2.082, 2.72], [2.234, 4.229, 9.459], [9.87, 7.693, 4.835], [7.946, 5.237, 8.909], [10.316, 10.295, 6.99], [1.524, 5.169, 7.201], [6.726, 10.62, 0.377], [4.052, 3.867, 4.967], [8.143, 5.133, 3.873], [8.97, 7.001, 1.588], [4.748, 6.72, 3.935], [4.688, 1.884, 0.885], [2.381, 7.839, 5.103], [10.31, 4.08, 8.721]], "W": [[1.65, 0.482, 3.02], [1.348, 3.253, 8.18], [5.192, 8.993, 3.292], [4.822, 3.797, 6.604]], "Zn": [[10.586, 3.841, 5.2], [8.961, 8.998, 6.094], [5.134, 4.908, 2.967], [8.236, 6.278, 5.423]]}}, "run_times": ["melt and quench on the learned potential PET-MAD-S 1.6, 6 runs (99 to 101 atoms): 1,823 to 4,104 s each on 16 vCPUs (AMD EPYC, Intel Xeon).", "r²SCAN+rVV10 relaxation in VASP, 6 runs (99 to 101 atoms): 1,959 to 9,272 s each on 16 vCPUs (AMD EPYC, Intel Xeon).", "r²SCAN response to a field in VASP, 4 runs (99 to 101 atoms): 1,289 to 2,983 s each on 16 vCPUs (AMD EPYC, Intel Xeon).", "r²SCAN+rVV10 force constants in VASP, 4 runs (99 to 101 atoms): 935 to 2,340 s each on 16 vCPUs (AMD EPYC).", "r²SCAN+rVV10 elastic constants in VASP, 6 runs (99 to 101 atoms): 1,881 to 3,486 s each on 16 vCPUs (AMD EPYC, Intel Xeon).", "HSE06 levels in VASP, 4 runs (99 to 101 atoms): 175 to 312 s each on 16 vCPUs (AMD EPYC, Intel Xeon).", "r²SCAN optical spectrum in VASP, 4 runs (99 to 101 atoms): 984 to 1,539 s each on 16 vCPUs (AMD EPYC, Intel Xeon)."]}